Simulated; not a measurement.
{"formula": "YInO3", "space_group": "P6_3cm", "property": "lattice thermal conductivity", "of": {"temperature_K": 300}, "method": {"name": "the phonons' Boltzmann equation with three-phonon, four-phonon and isotope scattering, and wave-like tunnelling between branches, on forces from r²SCAN", "program": "The DFT code, phono3py 4.13 and FourPhonon 1.3, with our own scripts for the force constants", "known_error": "In our test of r²SCAN near 300 K on 44 crystals that are bonded in three dimensions, it lay typically 13% above single crystals' measured values and 50% above polycrystals', and one in ten was off by a factor of 2."}, "notes": ["The crystal is taken as perfectly ordered, and any mixing of its elements on one kind of site, as in a solid solution, would usually lower the conductivity, and greatly if their masses differ widely.", "The conductivity is a mean over directions, for the perfect lattice as it is at 0 K, whether or not that survives to this temperature.", "The force constants were fitted to the forces in 48 randomly displaced supercells, with Born charges found by perturbation theory with r²SCAN.", "The strongest bonds set the cubic forces' share, which says little of a loosely held atom.", "The carriers' medians are weighted by the heat that each mode carries, and that of the free path needn't be the product of the other two. These medians follow whichever modes still carry the heat, so more scattering can raise them.", "Branches are counted from the lowest at each wavevector.", "The phonons' mesh has 147 wavevectors, and a listed mode's share of the heat is that of all its equivalent wavevectors together. The modes nearest Γ also stand for the longer waves that the mesh misses, so their shares, and those of the lowest frequencies, depend on the mesh.", "Tunnelling between branches is in the conductivity, and is left out of the shares of the heat and of the medians. Tunnelling isn't calculated again for any figure in grains, with one isotope or without four-phonon scattering.", "The grains' walls are taken to scatter every phonon.", "Wavevectors q are in the reciprocal axes of the conventional cell.", "The remaining notes are on the crystal's structure and ground state.", "The gap in r²SCAN is typically 20 to 30% too narrow, by our tests."], "caution": "The crystal's structure or ground state is in some doubt; see the notes after the results.", "structure": {"cell": {"a": 6.288, "c": 12.27}, "sites": [["Y", "2a", 0, 0, 0], ["Y", "4b", "1/3", "2/3", 0.0356], ["In", "6c", 0.3334, 0, 0.2702], ["O", "2a", 0, 0, 0.3022], ["O", "4b", "1/3", "2/3", 0.2422], ["O", "6c", 0.3059, 0, 0.0991], ["O", "6c", 0.3622, 0, 0.4397]], "relaxed_in": "r²SCAN", "starting_structure": "a measured one from the Crystallography Open Database"}, "values": {"conductivity_W_per_m_K": 13, "conductivity_by_axis_W_per_m_K": {"a": 12, "b": 12, "c": 13}, "isotopically_pure_conductivity_W_per_m_K": 13, "conductivity_in_100_nm_grains_W_per_m_K": 6.3, "lattice_thermal_diffusivity_mm2_per_s": 5.3, "isochoric_heat_capacity_MJ_per_m3_K": 2.37, "heat_carriers": {"median_free_path_nm": 100, "median_speed_km_per_s": 3.1, "median_lifetime_ps": 25, "percent_of_heat_capacity_that_carries_half_the_heat": 0.66}, "frequency_below_which_heat_is_carried_cm-1": {"50%": 59, "90%": 134}, "percent_of_heat_by_frequency_cm-1": {"0 to 40": 20, "40 to 60": 29, "60 to 80": 16, "80 to 100": 14, "100 to 120": 9, "120 to 140": 3, "140 to 160": 3, "160 to 180": 2, "over 180": 4}, "percent_of_heat_by_branch": {"1": 27, "2": 23, "3": 13, "4": 8, "5": 13, "6": 2, "7 to 90": 15}, "modes_that_carry_the_most_heat": [{"branch": 3, "at": "q = (1/7, 0, 0)", "equivalent_wavevectors": 6, "frequency_cm-1": 54, "speed_km_per_s": 5.9, "lifetime_ps": 41, "percent_of_heat": 8.2}, {"branch": 2, "at": "q = (1/7, 0, 0)", "equivalent_wavevectors": 6, "frequency_cm-1": 30, "speed_km_per_s": 3.4, "lifetime_ps": 120, "percent_of_heat": 7.8}, {"branch": 5, "at": "q = (1/7, 0, 1/3)", "equivalent_wavevectors": 12, "frequency_cm-1": 80, "speed_km_per_s": 6.0, "lifetime_ps": 19, "percent_of_heat": 7.2}, {"branch": 1, "at": "q = (1/7, 0, 1/3)", "equivalent_wavevectors": 12, "frequency_cm-1": 40, "speed_km_per_s": 3.1, "lifetime_ps": 68, "percent_of_heat": 7.2}, {"branch": 1, "at": "q = (1/7, 0, 0)", "equivalent_wavevectors": 6, "frequency_cm-1": 27, "speed_km_per_s": 3.0, "lifetime_ps": 93, "percent_of_heat": 5.0}, {"branch": 2, "at": "q = (1/7, 0, 1/3)", "equivalent_wavevectors": 12, "frequency_cm-1": 42, "speed_km_per_s": 3.3, "lifetime_ps": 35, "percent_of_heat": 4.2}, {"branch": 1, "at": "q = (0, 0, 1/3)", "equivalent_wavevectors": 2, "frequency_cm-1": 31, "speed_km_per_s": 3.3, "lifetime_ps": 150, "percent_of_heat": 3.8}, {"branch": 2, "at": "q = (0, 0, 1/3)", "equivalent_wavevectors": 2, "frequency_cm-1": 31, "speed_km_per_s": 3.3, "lifetime_ps": 150, "percent_of_heat": 3.8}], "heat_capacity_weighted_anharmonic_linewidth_percent_of_frequency": 1.8, "cubic_forces_at_classical_thermal_displacements_percent_of_harmonic": 17, "four_phonon_percent_of_heat_carrying_phonons_scattering": 3, "tunnelling_percent_of_conductivity": 4}, "ground_state": {"method": "r²SCAN", "program": "dft", "energy_above_hull_meV_per_atom": 4, "magnetic_order": "none"}, "notes_on_the_results": {"notes": ["The conductivity would be 3% higher without four-phonon scattering, and unchanged in the relaxation-time approximation.", "Our own correction for the longest sound waves, which phono3py's mesh samples poorly, gives 20% of the conductivity.", "A separate calculation of its harmonic spectrum, by frozen waves, found no imaginary mode at its own wavevectors.", "The remaining notes are on the crystal's structure and ground state.", "Learned potentials relaxed some other structures of this formula and put them higher, and DFT didn't calculate them, so one may still be lower."]}, "run_times": {"this_property": ["Drawing of randomly displaced supercells: 2 s on 4 vCPUs (AMD EPYC).", "r²SCAN single point, 46 runs: from 9 s (120 atoms, 2 k-points) to 40 s (150 atoms, 6 k-points) on 16 vCPUs, summing to 12 min.", "r²SCAN single point, 6 runs: from 20 s to 26 s (both of those: 90 atoms, 2 k-points) on 4 vCPUs (AMD EPYC), summing to 2.4 min.", "r²SCAN DFPT permittivity and Born charges with their ground state (30 atoms, 75 k-points, 75-point k-mesh for the density and further k-points of its own for the field's response): 63 s on 4 vCPUs (AMD EPYC 9R45).", "phono3py and FourPhonon, phonon Boltzmann transport with three-phonon scattering and randomly sampled four-phonon processes, after a fit of force constants to given forces (30 atoms, 147 three-phonon q-points): 6.4 min on 16 vCPUs (AMD EPYC).", "Together these used 5.2 vCPU-hours."]}}